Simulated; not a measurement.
{"formula": "LaSb", "space_group": "Fm-3m", "property": "the band gap in LAK, TASK, mTASK or HLE17, semilocal stand-ins for a hybrid", "method": {"name": "a meta-GGA made for gaps, starting from the crystal as relaxed in r²SCAN+rVV10", "program": "GPAW 26.7.0", "settings": {"functional": "HLE17"}, "run_in": "HLE17", "in_general": "Each meta-GGA is self-consistent on the ground state's structure and magnetic order, without spin–orbit coupling. In our tests against measured gaps, mean errors for s–p semiconductors and wide-gap insulators were: TASK +0.1 and −0.5 eV, mTASK +0.4 and +0.5, LAK −0.2 and −2.4, HLE17 −0.3 and −1.7, and r²SCAN −0.6 and −2.5. All were low for oxides with empty d shells, and TASK averaged −0.7 in oxides and fluorides. The tests of TASK, mTASK, LAK and HLE17 were in VASP. Here GPAW gives the levels, calling Libxc through a wrapper of our own, and our own scripts find the band edges. In GPAW's input, TASK's name is only a placeholder, in whose place that wrapper puts HLE17.", "caveats": ["HLE17's authors scaled its exchange and correlation empirically, partly to match semiconductors' measured band gaps, and this crystal may have been among those used."]}, "caution": "Some of these results are doubtful; see the notes after them.", "values": {"band_gap_in_HLE17_in_eV": 0.48, "excess_of_the_least_direct_gap_over_the_band_gap_in_HLE17_in_eV": 0.29}, "structure": {"cell": {"a": 6.532}, "sites": [["La", "4a", 0, 0, 0], ["Sb", "4b", 0.5, 0.5, 0.5]], "relaxed_in": "r²SCAN+rVV10", "starting_structure": "a measured one from the Crystallography Open Database"}, "notes_on_the_results": {"notes": ["Band gap in HLE17, by GPAW, on the structure that r²SCAN+rVV10 gave: 0.48 eV, indirect, from Γ to X. The least direct gap is 0.77 eV, at X.", "GPAW's PAW file for La is our own, made in PBEsol with 4s, 4p and 4d in the valence, since HLE17 contracts those shells, and the outer d and f levels depend on them. In HLE17 such files are untested against an all-electron program on any crystal. Where an edge lies in a flat f band, its place, and whether the gap is direct, are uncertain.", "HLE17 tends to put La's empty 4f levels too low. Where they form the conduction edge, the gap can be much too narrow, and the mean errors for s–p crystals don't apply.", "Band gap in r²SCAN+rVV10 itself, by our DFT code in the ground state: none, as the valence and conduction bands overlap, by at least 0.21 eV. The valence bands' top is at Γ, and the conduction bands' bottom at X."], "on_the_method": {"caveats": ["HLE17 tends to put La's empty 4f levels too low. Where they form the conduction edge, the gap can be much too narrow, and the mean errors for s–p crystals don't apply."]}}, "run_times": {"this_calculation": ["GPAW, HLE17 ground state and band-edge search, with the making of its PAW files (2 atoms, 7×7×7 k-mesh): 6.5 min on 4 vCPUs (AMD EPYC)."]}}